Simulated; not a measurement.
{"property": "how strain changes a point defect's energies", "host": "B2 NiAl", "formula": "NiAl", "defect": "Si on a site of Al", "symbol": "Si_Al", "method": "Plane-wave PAW DFT, in a supercell of 128 sites with 6×6×6 k-points, Methfessel–Paxton smearing of 0.2 eV and the defect's own symmetry, at 0 K and without vibrations, dispersion or spin–orbit coupling. It started on that site and was rattled and relaxed, and no other site was searched. PBEsol relaxed the atoms to 0.005 eV/Å without strain, and to 0.01 at each strain of the series. r²SCAN and RPBE each moved the atoms again, without strain. Each method has its own lattice and elastic constants, and its cutoff's middle is 390 eV in PBEsol, 570 eV in r²SCAN and 390 eV in RPBE. Each relaxed cell was searched for lower electronic states of that symmetry. A strained one starts from the unstrained structure and magnetic order, so another form may come lower under strain. Dipoles come from the stress less the perfect supercell's, averaged over the defect's own symmetry.", "known_error": "On about 4×4×4 k-points the main method (PBEsol, or RPBE in Fe, Co and Ni) missed 63 measured volumes of solutes and vacancies in elemental metals by just over 25% of their mean size on average, with every clear sign right, which narrowly fails a mark that was set beforehand. It was worst in iron and for both vacancies that were checked, whose contractions came out about twice the measured ones. No compound was checked. The series' departures from straight lines depend on the k-mesh, and are unsure.", "definitions": "Strain and stress are positive in tension. The conventional cell's a lies along x and its b in the plane of x and y, and tensors are listed as xx, yy, zz, yz, xz and xy. The elastic dipole is minus the formation energy's slope in the strain, with the atoms' chemical potentials fixed. The relaxation volume is that energy's slope in the pressure, where 1 Å³ is 6.24 meV/GPa. It's the crystal's change of volume at a fixed number of sites. An atom's listed neighbours are only its nearest, and may leave out bonds that are over about a tenth longer. Under biaxial strain the crystal is a film on the named plane with a free face, and under uniaxial stress a bar along the named direction with free sides, both by linear elasticity.", "notes": [], "host_crystal": {"space_group": "Pm-3m", "a_b_c_Å": {"PBEsol": [2.862, 2.862, 2.862], "r²SCAN": [2.864, 2.864, 2.864], "RPBE": [2.916, 2.916, 2.916]}, "volume_per_atom_Å3": {"PBEsol": 11.72, "r²SCAN": 11.74, "RPBE": 12.4}, "bulk_modulus_GPa": {"PBEsol": 173, "r²SCAN": 176, "RPBE": 149}, "elastic_constants_in_PBEsol_GPa": {"C11": 225, "C12": 147, "C44": 128}}, "structure_in_PBEsol": {"point_group_within_0.04_Å": "m-3m", "in_words": "One Si has 8 Ni at 2.40 Å, and lies on a site of Al, which in the perfect crystal has 8 neighbours at a mean 2.48 Å.", "nearest_atoms_Å": ["Si 0.00 0.00 0.00", "Ni -1.39 -1.39 -1.39", "Ni -1.39 -1.39 1.39", "Ni 1.39 -1.39 -1.39", "Ni 1.39 -1.39 1.39", "Ni -1.39 1.39 -1.39", "Ni 1.39 1.39 -1.39", "Ni -1.39 1.39 1.39", "Ni 1.39 1.39 1.39"]}, "Bader_charges_and_volumes_in_PBEsol": "Si +0.28 e and 11.6 Å³; the perfect host's Al +1.74 e and 6.2 Å³; the perfect host's Ni -1.74 e and 17.2 Å³", "elastic_dipole_eV": {"PBEsol": [-2.2, -2.2, -2.2, 0.0, 0.0, 0.0], "r²SCAN": [-2.3, -2.3, -2.3, 0.0, 0.0, 0.0], "RPBE": [-2.1, -2.1, -2.1, 0.0, 0.0, 0.0]}, "relaxation_volume_Å3": {"PBEsol": -2.0, "r²SCAN": -2.1, "RPBE": -2.2}, "slopes_of_the_formation_energy": {"meV_per_%_of_biaxial_strain": {"(0 0 1)": {"PBEsol": 15, "r²SCAN": 17, "RPBE": 14}}, "meV_per_%_of_strain_under_uniaxial_stress": {"[1 0 0]": {"PBEsol": 5, "r²SCAN": 5, "RPBE": 4}}}, "agreement_of_the_methods": "Each of the defect's volumes and slopes has 3 methods. Of the 2 that aren't close to zero, they agree on every sign, and their range is a median 13% of the largest size.", "series_in_PBEsol": {"hydrostatic_pressure": {"volume_change_%": [-1.5, 0.0, 1.5], "pressure_GPa": [2.68, 0.0, -2.5], "defect": {"change_in_formation_energy_meV": [-33, 0, 32], "mean_distance_from_Si_to_its_8_nearest_Ni_Å": [2.391, 2.401, 2.412]}}, "biaxial_strain_on_(0 0 1)": {"strain_%": [-2.0, -1.0, 0.0, 1.0, 2.0], "stress_GPa": [-3.42, -1.75, 0.0, 1.86, 3.87], "volume_change_per_unit_strain": 0.69, "defect": {"change_in_formation_energy_meV": [-35, -18, 0, 13, 24], "mean_distance_from_Si_to_its_8_nearest_Ni_Å": [2.394, 2.397, 2.401, 2.406, 2.411]}}, "uniaxial_stress_along_[1 0 0]": {"strain_%": [-1.0, 0.0, 1.0], "stress_GPa": [-1.16, 0.0, 1.02], "volume_change_per_unit_strain": 0.21, "defect": {"change_in_formation_energy_meV": [-6, 0, 4], "mean_distance_from_Si_to_its_8_nearest_Ni_Å": [2.4, 2.401, 2.403]}}}, "run_times": ["PBEsol relaxation, in the DFT code (128 atoms): 22 s on 32 vCPUs (AMD EPYC).", "PBEsol relaxation and search for lower states of the perfect supercell, in the DFT code (128 atoms): 56 s on 32 vCPUs (AMD EPYC).", "PBEsol relaxation and search for lower states, in the DFT code (128 atoms): 72 s on 32 vCPUs (AMD EPYC).", "PBEsol relaxations and searches for lower states under strain of the perfect supercell, in the DFT code, 3 runs (128 atoms): 116 to 393 s each on 32 vCPUs (AMD EPYC).", "PBEsol relaxations and searches for lower states under strain, in the DFT code, 3 runs (128 atoms): 151 to 460 s each on 32 vCPUs (AMD EPYC).", "r²SCAN relaxation and search for lower states of the perfect supercell, in the DFT code (128 atoms): 123 s on 32 vCPUs (AMD EPYC).", "r²SCAN relaxation and search for lower states, in the DFT code (128 atoms): 240 s on 32 vCPUs (AMD EPYC).", "RPBE relaxation and search for lower states of the perfect supercell, in the DFT code (128 atoms): 76 s on 32 vCPUs (AMD EPYC).", "RPBE relaxation and search for lower states, in the DFT code (128 atoms): 73 s on 32 vCPUs (AMD EPYC)."]}